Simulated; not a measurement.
{"formula": "Ca2CuIrO6", "space_group": "C2/m", "property": "magnetic ground state among collinear orders", "method": {"name": "r²SCAN+U (U = 3 eV on Cu)", "program": "dft", "known_error": "It can choose the wrong order, or give one to a crystal that really has none, and on three antiferromagnets of divalent Cu in our tests, r²SCAN with a U made the strongest coupling 1.3 to 1.9 times the measured one. Its competing phases and elements may have used any of our builds. Put on one zero, their energies agreed within 0.13 meV per atom in nine of ten, but about one magnetic run in fifty ended in another state."}, "notes": ["The moments are spins alone, and a site's is that within a sphere whose radius is about 0.4 of its atom's shortest bond. That holds only a third to three quarters of a 4d or 5d ion's spin.", "A label such as O1 counts that element's sites, in the structure's order.", "The values with spin–orbit coupling rest on a further run, with no atom moved and the spins started along c. All the others leave it out.", "With spin–orbit coupling a gap in r²SCAN+U is usually too narrow, so it needn't be nearer the real one than the gap without.", "The magnetic orders were compared without spin–orbit coupling, which is strong on Ir, and can change which is lowest.", "Where Cu is beyond divalent, the gap and the moments can be false: r²SCAN with a U gave both to LaCuO₃, whose films are paramagnetic metals (Wang et al., arXiv:2504.07369, 2025)."], "caution": "Some of these results are doubtful; see the notes after them.", "structure": {"cell": {"a": 9.795, "b": 5.315, "c": 5.299, "beta": 121.13}, "sites": [["Ca", "4i", 0.2465, 0, 0.7196], ["Cu", "2a", 0, 0, 0], ["Ir", "2d", 0, 0.5, 0.5], ["O", "4i", 0.2847, 0, 0.1809], ["O", "8j", 0.0624, 0.2478, 0.3136]], "relaxed_in": "r²SCAN+U (U = 3 eV on Cu)", "starting_structure": "a calculated one from the Alexandria database"}, "values": {"magnetic_order": "antiferromagnetic", "kind_of_order_is_decided_in_this_method": true, "net_moment_μB_per_formula_unit": 0.0, "site_moments_μB": {"Cu": [0.68, -0.68], "Ir": [1.09, -1.09], "O1": [0.27, -0.27], "O2": [0.17, -0.17, 0.09, -0.09]}, "with_spin_orbit": {"sizes_of_spin_moments_μB": {"Cu": 0.67, "Ir": 1.03, "O": {"from": 0.07, "to": 0.25}}}, "without_it_on_the_same_k_points": {"sizes_of_spin_moments_μB": {"Cu": 0.68, "Ir": 1.09, "O": {"from": 0.08, "to": 0.27}}}, "list_of_orders": [{"order": "spins opposed in all of the Cu–Ir pairs at 3.77 Å, none at 4.15 Å, none of the Cu–Cu pairs at 5.33 Å and all at 5.57 Å", "energy_meV_per_magnetic_atom": -32}, {"order": "the ground state's order (spins opposed in half of the Cu–Ir pairs at 3.77 Å, half at 4.15 Å, half of the Cu–Cu pairs at 5.33 Å and half at 5.57 Å)", "energy_meV_per_magnetic_atom": -32}, {"order": "spins opposed in half of the Cu–Ir pairs at 3.77 Å, none at 4.15 Å, all of the Cu–Cu pairs at 5.33 Å and half at 5.57 Å", "energy_meV_per_magnetic_atom": -31}, {"order": "Cu opposed to Ir (spins opposed in all of the Cu–Ir pairs at 3.77 Å, all at 4.15 Å, none of the Cu–Cu pairs at 5.33 Å and none at 5.57 Å)", "energy_meV_per_magnetic_atom": -23}, {"order": "parallel spins", "energy_meV_per_magnetic_atom": 0}]}, "ground_state": {"method": "r²SCAN+U", "program": "dft", "energy_above_hull_meV_per_atom": 29}, "notes_on_the_results": {"notes": ["By their coarse meshes of k-points, the list's energies can be several meV off.", "The crystal lies 29 meV per atom above another structure of this formula, one from the Materials Project in space group P-1.", "Spins are opposed in half of the Cu–Ir pairs at 3.75 Å and in half at 4.19 Å. The spins form (110) layers 2.2 Å apart, two up and two down. The pairs that O bridges at over 140° are Cu–O–Ir at 3.75 Å (149°) and 4.19 Å (150°), half opposed.", "This is the lowest state found from 17 collinear starts. The list's distances and energies, per Cu or Ir atom, are from rougher runs with fewer k-points, on the structure relaxed from parallel spins. With the two compared states relaxed and with the full k-points, this state lies 36 meV per Cu or Ir atom below parallel spins. The order that is lowest in the list has no final run to set against this one, so the pattern of the opposed spins is in doubt. In rougher runs, whose k-points may differ, another magnetic order lies only 2.9 meV per Cu or Ir atom above the one that is given, and has a gap in r²SCAN+U that is about 0.3 eV narrower. The list leaves out further states, from −29 up.", "In its magnetic order, a distortion shifts atoms by up to 0.02 Å, which is averaged out in the structure that is given.", "The electrons with a U may settle in several states, and this is the lowest that a search found in this cell.", "The crystal has moments on Ir, which has no U, and in our tests on such compounds the gap in r²SCAN+U was typically a third of HSE06's."]}}